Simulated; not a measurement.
{"formula": "Cs2AgBiCl6", "space_group": "Fm-3m", "property": "the gap in a hybrid made for molecules, with unscreened exchange at long range", "method": {"name": "a long-range corrected hybrid, starting from the crystal as relaxed in r²SCAN+rVV10", "program": "dft", "settings": {"hybrid": "LC-wPBE"}, "run_in": "LC-ωPBE", "as_run": ["The DFT code calculated the crystal as relaxed in r²SCAN+rVV10, with no atom moved, in LC-ωPBE, which has no exact exchange at short range and 100% at long range, on PBE."], "in_general": "CAM-B3LYP (Yanai et al., 2004) and LC-ωPBE (Vydrov and Scuseria, 2006) lack a crystal's screening. Spin–orbit coupling and zero-point motion are left out. Allowing for those, in our tests CAM-B3LYP's gaps were 1 to 3 eV too wide in semiconductors and main-group oxides, and LC-ωPBE's 4 to 5, reaching 5 and 7 with partly filled d shells. CAM-B3LYP was within about 1 eV in alkali halides and alkaline-earth fluorides. The DFT code gives the levels and the moments. Our own scripts find the band edges, taking levels between the k-mesh's points from a like hybrid of shorter range.", "caveats": ["Spin–orbit coupling, which is left out, may narrow this gap. In our tests on 266 insulators with bismuth, pooled over methods from PBE and r²SCAN to hybrids and G₀W₀, it took 0.45 eV off the gap in the median, and up to 1.7."]}, "notes": ["The DFT code calculated the crystal as relaxed in r²SCAN+rVV10, with no atom moved, in LC-ωPBE, which has no exact exchange at short range and 100% at long range, on PBE."], "structure": {"cell": {"a": 10.719}, "sites": [["Cs", "8c", 0.25, 0.25, 0.25], ["Ag", "4a", 0, 0, 0], ["Bi", "4b", 0.5, 0.5, 0.5], ["Cl", "24e", 0.2486, 0, 0]], "relaxed_in": "r²SCAN+rVV10", "starting_structure": "a measured one from the Crystallography Open Database"}, "values": {"band_gap_by_LC-ωPBE_in_eV": 7.44}, "notes_on_the_results": {"notes": ["Band gap (LC-ωPBE): 7.44 eV, indirect, from X to L. The least direct gap is 8.59 eV, at a point near k = (0.78, 0.44, 0.22). Spin–orbit coupling, which is left out, may narrow this gap. In our tests on 266 insulators with bismuth, pooled over methods from PBE and r²SCAN to hybrids and G₀W₀, it took 0.45 eV off the gap in the median, and up to 1.7. r²SCAN+rVV10's own gap is 2.13 eV, and its least direct gap is 3.16 eV. Here k is in the reciprocal axes of the conventional cell."]}, "run_times": {"this_calculation": ["LC-ωPBE single point (10 atoms, 3×3×3 k-mesh): 12 s on 16 vCPUs (AMD EPYC).", "The DFT code, double-range-separated hybrid single point with band energies (10 atoms, 3×3×3 k-mesh, bands at 4 k-points): 52 s on 16 vCPUs (Intel Xeon).", "Together these used 17 vCPU-minutes."]}}